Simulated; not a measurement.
{"formula": "CaCl2", "space_group": "Pnnm", "property": "relaxed structure and ground state", "method": {"name": "revPBE+D3", "program": "dft", "in_general": "The crystal is relaxed with density functional theory in a plane-wave PAW code, using revPBE+D3, with spin. That is revPBE, a GGA functional, with the D3(BJ) correction for dispersion forces. DFT starts from a learned potential's guess (PET-MAD or PET-OMat) where that lies near the starting structure, and from the starting structure too where the guess goes far. A few collinear magnetic orders are tried wherever a moment survives, and the relaxation keeps the starting symmetry unless such an order lowers it. All this is at 0 K, for perfectly ordered crystals, without zero-point energy, spin–orbit coupling or a Hubbard U."}, "values": {"volume_Å3_per_atom": 27.27, "density_g_per_cm3": 2.25, "formation_energy_eV_per_atom": -2.586, "band_gap_eV": 5.58, "least_direct_gap_eV": 5.58, "magnetic_order": "none"}, "structure": {"cell": {"a": 6.118, "b": 6.454, "c": 4.144}, "sites": [["Ca", "2a", 0, 0, 0], ["Cl", "4g", 0.2556, 0.3475, 0]], "relaxed_in": "revPBE+D3", "starting_structure": "a measured one from the Crystallography Open Database", "before_relaxation": {"space_group": "Pnnm", "cell": {"a": 6.24, "b": 6.43, "c": 4.2}, "sites": [["Ca", "2a", 0, 0, 0], ["Cl", "4g", 0.275, 0.325, 0]]}}, "measured": ["Measured at an unlisted temperature: a = 6.240 Å, b = 6.430 Å and c = 4.200 Å (Zeitschrift für Kristallographie 90, 374, 1935; COD 1011280). Cells that old were often given in kX units, and so may be 0.2% too short. The relaxed volume is 2.9% smaller. In the measured cell, the relaxed fractional coordinates put every atom within 0.19 Å of its measured place."], "notes_on_the_results": {"notes": ["Relaxed CaCl₂: space group Pnnm, 6 atoms in the primitive cell, 27.27 Å³ per atom, 2.25 g/cm³", "Neighbours: Ca has 6 Cl (2 at 2.73 and 4 at 2.74 Å) [CaCl₆ octahedron, angles 82 to 98°]. Cl has 3 Ca (1 at 2.73 and 2 at 2.74 Å).", "Formation energy: −2.586 eV per atom, from fcc Ca (space group Fm-3m) and Cl₂ molecules.", "Magnetism: no moments survive from a start with parallel spins.", "Band gap (revPBE+D3): 5.58 eV, direct, at Γ."]}, "run_times": {"this_calculation": ["revPBE+D3 single point, 2 runs (6 atoms): 4 s (54 k-points, spin-polarised) and 4 s (240 k-points) on 4 vCPUs.", "revPBE+D3 relaxation (6 atoms, 54 k-points, 6 steps): 4 s on 4 vCPUs (AMD EPYC).", "revPBE+D3 single point with band energies, 2 runs (6 atoms, 54 k-points): 3 s (bands at 4 k-points) and 4 s (bands at 87 k-points) on 4 vCPUs (AMD EPYC).", "s-dftd3, D3 dispersion energies at several volumes (6 atoms): 1 s on 4 vCPUs (AMD EPYC).", "Together these used 80 vCPU-seconds."]}}